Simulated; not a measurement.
{"formula": "MgScAlO4", "space_group": "R3m", "property": "surface energy and band edges", "of": {"face": "(0 1 -1 5)", "terminations": ["O, with O at 0.62 Å beneath it as cut", "O, with O at 0.30 Å beneath it as cut"]}, "method": {"name": "r²SCAN on a slab", "program": "dft"}, "notes": ["The cut isn't flat, but goes round some atoms.", "The cut breaks 6.5 Al–O (1.85 to 1.87 Å), 6.5 Mg–O (1.95 to 1.98 Å) and 6.5 Sc–O (2.13 Å) bonds per nm², for the two new faces together.", "The slab's two sides differ, so its energy and stress are their means, and any pair of numbers is in the order of the terminations.", "The slab is bare and stoichiometric. A learned potential (PET-OMat) chose its cut.", "The remaining notes are on the crystal's structure and ground state.", "The gap in r²SCAN is typically 20 to 30% too narrow, by our tests."], "caution": "Some of these results are doubtful; see the notes after them.", "values": {"mean_surface_energy_J_per_m2": null, "ionisation_energy_eV": null, "electron_affinity_eV": null}, "structure": {"cell": {"a": 3.241, "c": 24.816}, "sites": [["Mg", "3a", 0, 0, 0], ["Sc", "3a", 0, 0, 0.2125], ["Al", "3a", 0, 0, 0.4301], ["O", "3a", 0, 0, 0.0959], ["O", "3a", 0, 0, 0.355], ["O", "3a", 0, 0, 0.5046], ["O", "3a", 0, 0, 0.9203]], "relaxed_in": "r²SCAN", "starting_structure": "a calculated one from the Materials Project", "slab": {"atoms": 56, "thickness_A": 19.5, "surface_cell": {"a": 3.24, "b": 9.64, "gamma": 80.3}}}, "ground_state": {"method": "r²SCAN", "program": "dft", "energy_above_hull_meV_per_atom": 54, "magnetic_order": "none"}, "notes_on_the_results": {"notes": ["As cut, the slab has an electric field inside, from a polar cut or from charge that passes between its sides, and it wasn't relaxed. Another termination of this face needn't have one. Such a field tilts a slab's levels, and makes its energy depend on its thickness. So its figures are unreliable, and none is given as a value."], "on_the_method": {"known_error": "None applies, since it gives no value."}}, "run_times": {"this_property": ["The learned potential PET-OMat, first guess at the structure, which DFT may not use (7 atoms): 7 s on 4 vCPUs (Intel Xeon).", "The learned potential PET-OMat, screening and relaxations of candidate slabs, 6 runs (at most 128 atoms): from 44 s (1 face) to 4.2 min (13 faces) on 16 vCPUs, summing to 10 min.", "r²SCAN single point, 17 runs: from 24 s (42 atoms, 21 k-points, cell with vacuum) to 3.0 min (56 atoms, 102 k-points, cell with vacuum) on 16 vCPUs (Intel Xeon), summing to 22 min.", "r²SCAN single point, 10 runs: from 10 s (7 atoms, 154 k-points) to 3.5 min (7 atoms, 3,060 k-points) on 4 vCPUs (Intel Xeon), summing to 14 min.", "r²SCAN single point, 3 runs (7 atoms): from 9 s (180 k-points) to 11 s (189 k-points) on 4 vCPUs, summing to 30 s.", "r²SCAN relaxation in a fixed cell, 2 runs (6 k-points, cell with vacuum): 32 s (77 atoms, 6 steps) and 36 s (49 atoms, 5 steps) on 16 vCPUs (Intel Xeon).", "r²SCAN single point with band energies (77 atoms, 12 k-points, bands at 29 k-points, cell with vacuum): 1.9 min on 16 vCPUs (Intel Xeon).", "r²SCAN single point with band energies (7 atoms, 100 k-points, bands at 1 k-point): 5 s on 4 vCPUs (Intel Xeon).", "HSE06 single point with band energies (7 atoms, 100 k-points, bands at 4 k-points): 17 s on 16 vCPUs (Intel Xeon).", "HSE06 single point (49 atoms, 6 k-points, cell with vacuum): 58 s on 16 vCPUs (Intel Xeon).", "Together these used 11 vCPU-hours.", "These runs were for 8 cuts of its faces together."]}}